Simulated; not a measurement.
{"formula": "FeCo3Si4", "space_group": "R3", "property": "orbital make-up of the electronic states", "method": {"name": "r²SCAN, with Löwdin's projections of the states", "program": "our DFT code", "known_error": "In our tests on 61 crystals, our DFT code and VASP agreed within 0.05 eV on a centre and 1 point on a share nine times in ten, but another choice of orbitals often changes a share by 10 to 60% of itself, and typically moves a centre by 0.1 eV, or by 0.3 for an early metal's d and 0.7 for a metal's p."}, "notes": ["Our DFT code projects the states on free atoms' orbitals, made orthogonal by Löwdin's method, and our own script averages over energy, so counts and shares are approximate.", "A shell's centre is the mean energy of the middle 80% of its filled states, over all its element's atoms, and its marks are the means around their 10% and 90% points. Its count includes its share of the bonds, so a formally empty shell has one too.", "Energies are from the Fermi level, and states are counted down to −12 eV, or −17 for Si 3p. A shell may have gaps between its marks, so its centre is a mean and needn't be a level. Weight in a distant band can pull a mark far out, and the centre too.", "Densities of states are of both spins, and are converged to about 5%, except beside narrow peaks and in dips. Those at the Fermi level are averaged over about 0.1 eV, so beside a steep edge they take in its tail.", "The rest of the states lies in shells that aren't named, such as most elements' outer s, or in no orbital, as between the atoms. Most metals' empty p shells aren't projected on, so their neighbours' counts and shares take in part of that weight.", "The remaining notes are on the crystal's structure and ground state.", "r²SCAN puts the magnetic metals Cr, Fe and Co too low in energy beside many of their compounds, so one that has been made can seem unstable, most of all where that element is among its competing phases.", "r²SCAN can give a metal moments that are too large, or that the real one lacks, and can choose the wrong order."], "caution": "The crystal's structure or ground state is in some doubt; see the notes after the results.", "values": {"filled_shells": {"Fe 3d": {"electrons_per_atom": 7.1, "centre_eV": -2.18, "lower_mark_eV": -4.9, "upper_mark_eV": -0.7}, "Co 3d": {"electrons_per_atom": 8.0, "centre_eV": -2.49, "lower_mark_eV": -4.9, "upper_mark_eV": -0.9}, "Si 3p": {"electrons_per_atom": 2.8, "centre_eV": -5.44, "lower_mark_eV": -10.2, "upper_mark_eV": -2.1}}, "states_at_the_fermi_level_per_eV_per_atom": 0.23, "mean_states_per_eV_per_atom_in_ranges_from_the_fermi_level": {"−1.5 to 0 eV": 0.84, "−0.3 to 0 eV": 0.33, "0 to 0.3 eV": 0.16, "0 to 1.5 eV": 0.34}, "shares_at_the_fermi_level_percent": {"Co 3d": 54, "Fe 3d": 28, "Si 3p": 12, "the rest": 5}, "states_at_the_fermi_level_per_eV_per_atom_of_its_element": {"Fe 3d": 0.52, "Co 3d": 0.33, "Si 3p": 0.056}}, "structure": {"cell": {"a": 6.225, "c": 7.638}, "sites": [["Fe", "3a", 0, 0, 0], ["Co", "9b", 0.0226, 0.7658, 0.4782], ["Si", "3a", 0, 0, 0.7033], ["Si", "9b", 0.1068, 0.3958, 0.9095]], "relaxed_in": "r²SCAN", "starting_structure": "a calculated one from the Open Quantum Materials Database"}, "ground_state": {"method": "r²SCAN", "program": "our DFT code", "energy_above_hull_meV_per_atom": 10, "magnetic_order": "antiferromagnetic"}, "notes_on_the_results": {"notes": ["Within 1.5 eV of the Fermi level the density of states, per eV and atom and averaged over about 0.1 eV, is highest (1.32) at −1.25 eV. Within 1.5 eV of the Fermi level it is lowest (0.13) at +0.15 eV.", "The remaining notes are on the crystal's structure and ground state.", "In its magnetic order, a distortion shifts atoms by up to 0.02 Å, which is averaged out in the structure that is given."]}, "run_times": {"this_property": ["Our DFT code, r²SCAN single point with density of states (32 atoms, 7×7×7 k-mesh, 13×13×13 k-mesh for the density of states, spin-polarised): 8.5 min on 16 vCPUs (AMD EPYC)."]}}